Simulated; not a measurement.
{"formula": "Cu3Te2S2", "space_group": "C2/m", "property": "optical response and colour of a metal", "method": {"name": "r²SCAN", "program": "dft", "known_error": "In our tests on 21 metals, its reflectance near 633 nm missed the measured one by 4 percentage points in the median, but by 19 to 28 in copper, TiN and AuAl₂, and in an earlier test by 38 in VN."}, "notes": ["The spectrum is that of independent particles, without local fields or spin–orbit coupling. The free electrons' damping isn't calculated, but taken as 0.1 eV. The transitions between bands are smeared by 0.1 eV, and their lifetimes, which would smooth peaks and dips, are left out.", "A reflectance is a flat surface's at normal incidence, and the colour is that of its mirror reflection in daylight. They and ε are means over polarisations. The film is free-standing and has that mean ε, and the sunlight is AM1.5G. The sphere is far smaller than the wavelength, and a value for a range is a mean over photon energy.", "r²SCAN puts the filled d bands of Cu too high, so any transitions from them begin too low, in a true metal by some tenths of an eV.", "The lowest plasmon is taken as the first energy at which ε₁ rises through zero with an ε₂ under 2, or under 5 if that zero is sharp. The strongest peak of energy loss can lie far higher. Over 8 eV ε₁ often grazes zero, so the plasmon can be many eV wide, and another zero could have counted. Its energy hasn't been tested against measurement."], "values": {"unscreened_plasma_energy_of_free_electrons_eV": 2.86, "least_unscreened_plasma_energy_over_polarisations_eV": 2.37, "polarisation_of_plasmon_and_onset": "in the direction in which the crystal conducts best", "lowest_plasmon_eV": 18.16, "interband_onset_eV": null, "reflectance_percent": {"450 nm": 45, "550 nm": 48, "633 nm": 48, "650 nm": 48}, "permittivity_at_633_nm": {"ε1": -0.5, "ε2": 17}, "interband_ε2": {"0.5 eV": 24, "0.75 eV": 21, "1 eV": 20, "1.25 eV": 22, "1.5 eV": 21, "2 eV": 17, "3 eV": 5.0, "5 eV": 9.9}, "plasmonic_quality_−ε1/ε2_at_633_nm": 0.03, "colour_CIELAB": {"L*": 74, "a*": -1, "b*": 3, "C*": 4}, "sunlight_absorbed_by_an_opaque_piece_percent": 52, "daylight_through_a_10_nm_film_percent": 31, "width_of_hyperbolic_range_eV": 0.0, "absorption_of_a_small_sphere_in_water_um2_per_um3": {"400 to 700 nm": 20, "700 to 1350 nm": 7.4}, "mean_interband_ε2_from_800_to_2500_nm": 21}, "structure": {"cell": {"a": 11.915, "b": 3.877, "c": 6.891, "beta": 115.89}, "sites": [["Cu", "2a", 0, 0, 0], ["Cu", "4i", 0.3236, 0, 0.4659], ["Te", "4i", 0.3485, 0, 0.1071], ["S", "4i", 0.1072, 0, 0.3506]], "relaxed_in": "r²SCAN", "starting_structure": "a calculated one from the Alexandria database"}, "ground_state": {"method": "r²SCAN", "program": "dft", "energy_above_hull_meV_per_atom": 62, "magnetic_order": "none"}, "notes_on_the_results": {"notes": ["The free electrons' plasma energy is 2.86 eV (3.5 along b, 2.6 at 54° from a and 2.4 at 28° from c). The plasmon is given for light polarised in the direction in which the crystal conducts best. That polarisation's ε₁ first rises through zero at 0.78 eV, but with an ε₂ of 19 that is too damped to count as a plasmon. The lowest zero that is sharp, or has little loss, is the plasmon at 18.16 eV.", "Up to 8 eV, the mean ε₂ of the transitions between bands has a local peak of 9.9 at 5.0 eV. For light polarised in the direction in which the crystal conducts best, the ε₂ of the transitions between bands is already over 1 at 0.3 eV, the lowest energy that is looked at, so no onset is given. A clear window, in which it stays under 1 just above the plasmon, is looked for only where the plasmon lies under 5 eV.", "At 633 nm, by axis, ε is −5.1 + 22i along b, −0.33 + 18i at 4° from a and 3.9 + 11i nearly perpendicular to the ab plane. Depending on the polarisation, the reflectance runs from 27 to 60%, a contrast of 32 points by the unrounded values.", "Between 0.5 and 5 eV, a small sphere of it in water absorbs with its most prominent peak at 3.44 eV, where its cross-section for each volume is 39 μm² per μm³ and ε is −1.8 + 5.8i for the polarisation that absorbs most. The sphere's plasmon needs ε₁ near −3.5 and a small ε₂.", "From 1.43 eV to 3.91 eV, ε₁ is negative for one polarisation and positive for another, and that is the widest of several such stretches. But to count as hyperbolic it has to be larger in size than ε₂ in both, and no such range is 0.05 eV wide. Within that stretch it comes nearest at 2.80 eV, where ε is −7.8 + 8.5i at 38° from a and 4.6 + 2.9i at 12° from c."]}, "run_times": {"this_property": ["r²SCAN single point with independent-particle optics (7 atoms, 480 k-points, 240-point k-mesh for the optics, 93 bands, k·p interpolation between the k-points): 93 s on 4 vCPUs (AMD EPYC)."]}}